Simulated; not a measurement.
{"fragment": "cyclo[CH(SiH3)CHCHCHCH]", "formula": "SiC5H8", "face": "Ti₅Si₃(0001)", "about": "Part of a network of reactions for the thermal atomic layer deposition of Ti5Si3 on itself. The slab was cut from the crystal at rev-vdW-DF2's lattice (a = 7.444, c = 5.105 Å), and is 7.7 Å thick, with its lowest 53% of atoms held and Si and Ti outermost. In rev-vdW-DF2 it had the lowest surface energy of 13 endings of 3 low-index faces that aren't polar, each in its smallest cell, at chemical potentials midway between those of the film's equilibria with its two neighbouring solids. It's a magnet in rev-vdW-DF2, with up to 0.3 μB on an atom, and the learned potentials that proposed its structures take no spin. In rev-vdW-DF2's tests of this slab with Cl, CO and an adatom, a finer k-mesh than the energies' moved an energy of adsorption by up to 0.005 eV (0.2%), and more held layers by 0.08 eV (3.8%), where the percentages are of those energies' mean size. The moments lie in the slab's held underside, and the calculated crystal has none. They vary by a few μB a cell with the method and the k-mesh, at little cost in energy. r²SCAN+rVV10 would make the clean slab a stronger magnet, and 10 meV an atom lower than without spin, but that state isn't used.", "method": "Plane-wave PAW DFT. rev-vdW-DF2 made the structures and vibrations, from starts that learned potentials proposed, and r²SCAN+rVV10, optB88-vdW and RPBE are single points on those structures. optB88-vdW is close kin to rev-vdW-DF2, so their agreement shows little, and RPBE has no dispersion, so it binds large fragments too weakly. A star marks what is adsorbed. Each fragment is alone in its cell on a clean face, where a film that grows is crowded and rough. Energies are electronic, with no zero-point energy unless they say so. The slab is Ti54Si36, with its lowest 48 atoms held, in a cell of 1.44 nm² by 25 Å, with a dipole correction. Its k-mesh is 2×2 shifted for structures and 3×3 shifted for energies, which are extrapolated from a Gaussian smearing of 0.2 eV. Each energy had a search for lower electronic states. rev-vdW-DF2's also tested for a magnet, and the other methods have spin only where it found one. Free molecules and solids were relaxed in rev-vdW-DF2 too, in cells and meshes of their own, and each method has one cutoff for them and the slab. Atoms count as bonded within 1.22 times the sum of their covalent radii plus 0.1 Å, and hollows of different stacking aren't told apart. Wavenumbers are with the slab held still, so by the reduced mass the stretch of a bond to one of its atoms is too low, by up to about half where that atom is much the lighter.", "search": "The learned potential PET-MAD relaxed 112 starts, which were made by bringing the free molecule down onto the face, and as that could put its centre on the slab, 72 more that were docked. It then tried 96 changes to the lowest. Another learned potential relaxed 144 more starts. DFT relaxed 5 of the proposed structures.", "known_errors": ["Against 9 binding energies of H, O and small molecules on Ru, Rh and Ir, derived from measurements, the mean absolute error was 0.33 eV (29% of the mean size) in rev-vdW-DF2, 0.49 (43%) in r²SCAN+rVV10, 0.33 (29%) in optB88-vdW and 0.29 (25%) in RPBE. In rev-vdW-DF2, all of them were too strong. RPBE's error is mostly that of NH₃ and two alkanes, which it binds too weakly or not at all. In rev-vdW-DF2, 7 differences between them of over 0.2 eV (0.61 on average) were 25% off, and 100% had the right sign. So rev-vdW-DF2 missed our pass mark (0.2 eV and 25%, with differences under 50% off and 85% right in sign). Trends between faces are barely tested. No measured case had a halogen, a precursor or a large ligand, or was on Mo or a compound.", "A random 75 early fragments were searched again, about three times as hard and from another seed. In rev-vdW-DF2 that found a state over 0.1 eV lower (3% of a mean formation energy) in 6 of them, by at most 0.8 eV. The larger ones among them had had about 50 to 65 starts on PET-MAD, where later ones have 112."], "first_starts_that_became_something_else_on_PET-MAD": {"cyclo[CH(SiH2)CHCHCHCH]* + H*": 13, "cyclo[C(SiH3)CHCHCHCH]* + H*": 11}, "adsorption_energy_eV": {"reaction": "cyclo[CH(SiH3)CHCHCHCH](g) → cyclo[CH(SiH3)CHCHCHCH]*", "rev-vdW-DF2": -2.68, "r²SCAN+rVV10": -2.84, "optB88-vdW": -2.58, "RPBE": -1.64, "range": "1.20 eV, 49% of their mean size (0.26 eV without RPBE)", "signs": "agree"}, "formation_energy_eV": {"reaction": "SiH4(g) + 5 CH4(g) → cyclo[CH(SiH3)CHCHCHCH]* + 8 H2(g)", "rev-vdW-DF2": 3.32, "r²SCAN+rVV10": 3.92, "optB88-vdW": 3.38, "RPBE": 5.04, "range": "1.72 eV, 44% of their mean size (0.60 eV without RPBE)", "signs": "agree"}, "desorption": {"about": "Whole, by detailed balance with an ideal gas, assuming that every collision sticks with no barrier, on 15 sites a nm². It may react sooner. The adsorbate's atoms vibrate harmonically on a rigid slab, with imaginary modes and those under 50 cm⁻¹ raised to that, which understates the entropy of what is loosely bound.", "°C": [200, 300, 400], "rev-vdW-DF2_zero_point_change_on_adsorbing_eV": -0.0, "free_energy_of_adsorption_at_10_Pa_eV": {"rev-vdW-DF2": [-1.31, -1.02, -0.74], "r²SCAN+rVV10": [-1.47, -1.19, -0.91], "optB88-vdW": [-1.21, -0.93, -0.65], "RPBE": [-0.27, 0.02, 0.3]}, "log10_rate_constant_per_s": {"rev-vdW-DF2": [-10.0, -5.1, -1.7], "r²SCAN+rVV10": [-11.8, -6.6, -3.0], "optB88-vdW": [-9.0, -4.3, -1.0], "RPBE": [1.1, 4.0, 6.1], "range": [12.9, 10.6, 9.1], "range_without_RPBE": [2.8, 2.3, 2.0]}}, "in_rev-vdW-DF2": {"bonded": "Si to 3 Ti; H to 1 Ti (×3)", "bonds_to_the_slab_Å": {"Si1–Ti(s)": [2.56, 2.61, 2.61], "H2–Ti(s)": [1.86], "H3–Ti(s)": [1.86], "H4–Ti(s)": [1.84]}, "own_bonds_Å": {"Si1–H2": 1.65, "Si1–H3": 1.65, "Si1–H4": 1.64, "Si1–C5": 1.94, "C5–C7": 1.48, "C7–C9": 1.37, "C9–C11": 1.45, "C5–C13": 1.48, "C11–C13": 1.37}, "bader_charge_e": "not given, as its basins were doubtful", "work_function_eV": {"clean": 4.54, "with_it": 4.65}, "d_band_centre_of_the_bonded_atoms_when_clean_eV": 0.95, "moment_of_the_cell_μB": {"clean": 2.07, "with_it": 0.19}, "largest_move_of_a_slab_atom_Å": 0.1, "wavenumbers_cm-1": "41 57 79 104 167 216 260 283 446 454 495 543 568 679 700 747 811 817 894 911 914 950 979 1025 1076 1103 1205 1279 1293 1348 1362 1370 1372 1386 1436 1456 1539 2990 3106 3115 3128 3135", "poses_and_their_eV_above_it_on_the_structures_mesh": [["Si to 3 Ti; H to 1 Ti (×3)", 0.0], ["Si to 2 Ti; H to 1 Ti (×2); C to 1 Ti", 0.07], ["C to 1 Ti (×3); H to 1 Ti; C to 3 Ti; C to 1 Si and 1 Ti", 0.48], ["H to 1 Ti; C to 1 Ti (×2); C to 3 Ti", 0.49]], "structure_Å": "Si1 0.00 0.00 1.72; H2 0.10 -1.65 1.72; H3 1.48 0.74 1.72; H4 -1.42 0.82 1.67; C5 -0.09 0.05 3.66; H6 0.82 -0.47 4.01; C7 -0.23 1.49 3.98; H8 0.56 2.23 3.88; C9 -1.53 1.72 4.34; H10 -1.97 2.69 4.57; C11 -2.25 0.46 4.34; H12 -3.31 0.35 4.57; C13 -1.41 -0.54 3.98; H14 -1.65 -1.60 3.88; Ti(s) 0.06 -1.83 -0.14; Ti(s) -1.50 0.87 -0.17; Ti(s) 1.61 0.87 -0.14"}, "doubts": ["Some of these results are doubtful; see the notes after them."], "notes_on_the_results": {"doubts": ["It has no spin in r²SCAN+rVV10, which would make the slab a stronger magnet. Its energy includes rev-vdW-DF2's change with spin less the clean slab's, of -0.01 eV.", "It had the program's warning on its electronic state: unconfirmed state.", "In DFT 1 of its 5 starts didn't stay whole, and the lowest of those became (Cp)* + SiH3*, so this minimum may be a high and short-lived one, whose energy is no guide to how strongly the face binds it."]}, "run_times": ["a search for a fragment's poses with the learned potential PET-MAD (104 atoms): 2,238 s on 16 vCPUs (Intel Xeon).", "relaxations with a learned potential, and not DFT (104 atoms): 34 s on one shared H100.", "rev-vdW-DF2 relaxation of a slab, 6 runs (90 to 104 atoms): 360 to 2,775 s each on 16 vCPUs (AMD EPYC, Intel Xeon).", "rev-vdW-DF2 single point on a slab, with a search for lower electronic states, 4 runs (90 to 104 atoms): 38 to 9,352 s each on 16 vCPUs (AMD EPYC, Intel Xeon).", "r²SCAN+rVV10 single point on a slab, with a search for lower electronic states, 2 runs (90 to 104 atoms): 205 to 334 s each on 16 vCPUs (AMD EPYC, Intel Xeon).", "optB88-vdW single point on a slab, with a search for lower electronic states (90 atoms): 889 s on 16 vCPUs (AMD EPYC).", "RPBE single point on a slab, with a search for lower electronic states (90 atoms): 1,175 s on 16 vCPUs (AMD EPYC).", "rev-vdW-DF2 single point on a slab, with a search for lower electronic states, 2 runs (104 atoms): 882 to 1,221 s each on 32 vCPUs (AMD EPYC).", "rev-vdW-DF2 force constants of an adsorbate by finite differences in the DFT code, 3 runs (104 atoms): 1,346 to 2,026 s each on 16 vCPUs (AMD EPYC, Intel Xeon).", "optB88-vdW single point on a slab, with a search for lower electronic states (104 atoms): 1,827 s on 32 vCPUs (Intel Xeon).", "RPBE single point on a slab, with a search for lower electronic states (104 atoms): 652 s on 32 vCPUs (AMD EPYC)."]}